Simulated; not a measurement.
{"formula": "ScZr2Sn", "space_group": "P4/mmm", "property": "altermagnetism and spin splitting", "method": {"name": "r²SCAN", "program": "dft", "known_error": "Its classing of a given order agreed with a second analysis for all 137 antiferromagnets in our tests, so it is as sure as the calculated order and structure."}, "notes": ["In the calculated order, spins are opposed in all of the Zr–Zr pairs at 3.13 Å and in none at 4.43 Å. The real crystal's pattern can be another.", "The values leave out spin–orbit coupling."], "caution": "The crystal's structure or ground state is in some doubt; see the notes after the results.", "values": {"is_altermagnet": false, "largest_spin_moment_within_a_sphere_μB": 0.22}, "structure": {"cell": {"a": 4.432, "c": 4.549}, "sites": [["Sc", "1a", 0, 0, 0], ["Zr", "2e", 0, 0.5, 0.5], ["Sn", "1c", 0.5, 0.5, 0]], "relaxed_in": "r²SCAN", "starting_structure": "a calculated one from the Alexandria database"}, "ground_state": {"method": "r²SCAN", "program": "dft", "energy_above_hull_meV_per_atom": 72, "magnetic_order": "antiferromagnetic", "kind_of_order_is_decided_in_this_method": false}, "notes_on_the_results": {"notes": ["It isn't an altermagnet, since a translation takes one spin's atoms to the other's, which makes the two spins' bands the same at every k-point. None of the orders that were searched is one.", "The remaining notes are on the crystal's structure and ground state.", "Another structure of this formula, one from Alexandria in space group Cmcm, lies 62 meV per atom below the crystal.", "The magnetic order is undecided, since the lowest states are too close to rank with confidence. DFT often gives a metal weak moments that the real one lacks, so this one's may not be real."]}}